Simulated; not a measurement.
{"formula": "Zn2Ti3O8", "space_group": "P6_3mc", "property": "orbital make-up of the electronic states", "method": {"name": "r²SCAN, with Löwdin's projections of the states", "program": "our DFT code", "known_error": "In our tests on 61 crystals, our DFT code and VASP agreed within 0.05 eV on a centre and 1 point on a share nine times in ten, but another choice of orbitals often changes a share by 10 to 60% of itself, and typically moves a centre by 0.1 eV, or by 0.3 for an early metal's d and 0.7 for a metal's p."}, "notes": ["Our DFT code projects the states on free atoms' orbitals, made orthogonal by Löwdin's method, and our own script averages over energy, so counts and shares are approximate.", "A shell's centre is the mean energy of the middle 80% of its filled states, over all its element's atoms, and its marks are the means around their 10% and 90% points. Its count includes its share of the bonds, so a formally empty shell has one too.", "What a shell has below the lowest energy that is counted, as in the 2s bands of N, O and F, is left out, so its count can be short.", "In our tests against measurement (in arXiv:1505.05245 and arXiv:2007.11150), r²SCAN put the d states of Zn and Cd 1.6 to 3.2 eV too high.", "Energies are from the valence-band top, and states are counted down to −12 eV, or −17 for Zn 3d. A shell may have gaps between its marks, so its centre is a mean and needn't be a level. Weight in a distant band can pull a mark far out, and the centre too.", "The shares of the highest filled and the lowest empty state are means over any states that are degenerate with them. Those within 0.3 eV can differ, since a flatter band nearby can outweigh that state.", "The rest of the states lies in shells that aren't named, such as most elements' outer s, or in no orbital, as between the atoms. Most metals' empty p shells aren't projected on, so their neighbours' counts and shares take in part of that weight.", "The remaining notes are on the crystal's structure and ground state.", "The gap in r²SCAN is typically 20 to 30% too narrow, by our tests."], "values": {"filled_shells": {"Zn 3d": {"electrons_per_atom": 9.9, "centre_eV": -4.11, "lower_mark_eV": -5.1, "upper_mark_eV": -1.9}, "Ti 3d": {"electrons_per_atom": 1.9, "centre_eV": -3.39, "lower_mark_eV": -5.2, "upper_mark_eV": -1.4}, "O 2p": {"electrons_per_atom": 5.0, "centre_eV": -2.67, "lower_mark_eV": -5.0, "upper_mark_eV": -0.6}}, "shares_within_0.3_eV_of_the_valence_band_top_percent": {"O 2p": 81, "Zn 3d": 14, "Ti 3d": 3, "the rest": 2}, "shares_within_0.3_eV_of_the_conduction_band_bottom_percent": {"Ti 3d": 83, "O 2p": 13, "the rest": 3}, "shares_of_the_highest_filled_state_percent": {"O 2p": 83, "Zn 3d": 14, "Ti 3d": 2, "the rest": 2}, "shares_of_the_lowest_empty_state_percent": {"Ti 3d": 87, "O 2p": 10, "the rest": 3}}, "structure": {"cell": {"a": 5.916, "c": 9.337}, "sites": [["Zn", "2b", "1/3", "2/3", 0], ["Zn", "2b", "1/3", "2/3", 0.388], ["Ti", "6c", 0.1624, 0.8376, 0.6741], ["O", "2a", 0, 0, 0.0665], ["O", "2b", "1/3", "2/3", 0.7851], ["O", "6c", 0.1622, 0.8378, 0.2737], ["O", "6c", 0.4824, 0.5176, 0.5518]], "relaxed_in": "r²SCAN", "starting_structure": "a calculated one from the Materials Project"}, "ground_state": {"method": "r²SCAN", "program": "our DFT code", "energy_above_hull_meV_per_atom": 42, "magnetic_order": "none"}, "notes_on_the_results": {"notes": ["The remaining notes are on the crystal's structure and ground state.", "The crystal lies 42 meV per atom above another structure of this formula, one from the Materials Project in space group P4_332."]}, "run_times": {"this_property": ["Our DFT code, r²SCAN single point with density of states (26 atoms, 75 k-points, 726-point k-mesh for the density of states): 35 s on 16 vCPUs (AMD EPYC)."]}}